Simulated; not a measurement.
{"formula": "Cs5Au2HCl", "space_group": "Cmcm", "property": "plasma frequency and Fermi velocity", "method": {"name": "r²SCAN+rVV10", "program": "The DFT code and BoltzTraP2 26.3.1", "known_error": "In our tests on 28 metals, its plasma frequencies missed the measured ones by 13% in the median and were mostly too high, most of all in the magnets Fe and FeSn, at 1.7 and 2.6 times the measured."}, "notes": ["BoltzTraP2 interpolated the bands from 972 irreducible k-points. The sums over the Fermi surface are at 300 K, without spin–orbit coupling. The plasma frequency is Drude's, unscreened. All electrons are taken to have one mean free path λ, which isn't calculated. Correlations that make electrons heavier are left out."], "values": {"plasma_frequency_eV": 1.44, "rms_fermi_velocity_1e5_m_per_s": 2.67, "resistivity_times_mean_free_path_1e-16_ohm_m2": 67.4, "lowest_plasma_frequency_eV": 0.68, "highest_plasma_frequency_eV": 1.82, "resistivity_times_mean_free_path_along_best_axis_1e-16_ohm_m2": 44.6, "resistivity_times_mean_free_path_along_worst_axis_1e-16_ohm_m2": 233}, "structure": {"cell": {"a": 5.59, "b": 19.64, "c": 12.729}, "sites": [["Cs", "4a", 0, 0, 0], ["Cs", "4c", 0, 0.1296, 0.25], ["Cs", "4c", 0, 0.4707, 0.25], ["Cs", "8f", 0, 0.1951, 0.5953], ["Au", "8f", 0, 0.3856, 0.5606], ["H", "4c", 0, 0.9408, 0.25], ["Cl", "4c", 0, 0.2962, 0.25]], "relaxed_in": "r²SCAN+rVV10", "starting_structure": "a calculated one from the Alexandria database"}, "ground_state": {"method": "r²SCAN+rVV10", "program": "dft", "energy_above_hull_meV_per_atom": 63, "magnetic_order": "none"}, "notes_on_the_results": {"notes": ["The plasma frequency is 1.82 eV along c, 1.58 along a and 0.68 along b, with a root mean square of 1.44. On their own k-mesh, these sums have 0.44 states per eV and atom at the Fermi level.", "The resistivity times λ is 44.6 × 10⁻¹⁶ Ω m² along c, 56.2 along a and 233 along b, with a harmonic mean of 67.4.", "The remaining notes are on the crystal's structure and ground state.", "The crystal's relaxation began in space group Cmc2_1 with 18 atoms in the primitive cell, and ended within 0.03 Å of the higher symmetry of space group Cmcm."]}, "run_times": {"this_property": ["r²SCAN+rVV10 single point with band energies, 9 runs (18 atoms, 81 k-points): from 30 s (bands at 28 k-points) to 2.4 min (bands at 972 k-points) on 16 vCPUs (Intel Xeon), summing to 16 min.", "BoltzTraP2, band interpolation and Boltzmann transport, 5 runs (18 atoms, 5 bands): from 2 s (28 irreducible k-points) to 5 s (972 irreducible k-points) on 4 vCPUs (Intel Xeon), summing to 14 s.", "Together these used 4.2 vCPU-hours."]}}